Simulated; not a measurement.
{"formula": "Sr2NiReO6", "space_group": "I4/m", "property": "magnetic ground state among collinear orders", "method": {"name": "r²SCAN+U (U = 2.4 eV on Ni)", "program": "dft", "known_error": "On oxides and halides with a U in our tests, it told rightly whether a magnet has a net moment or is an antiferromagnet in 158 of 184, missed measured ordered moments by 0.3 μB on average, and gave an order to 10 of 11 that really have none."}, "notes": ["The moments are spins alone, and a site's is that within a sphere whose radius is about 0.4 of its atom's shortest bond. That holds only a third to three quarters of a 4d or 5d ion's spin.", "A label such as O1 counts that element's sites, in the structure's order.", "The values with spin–orbit coupling rest on a further run, with no atom moved and the spins started along c. All the others leave it out.", "The polarisation is averaged over about 0.1 eV.", "The magnetic orders were compared without spin–orbit coupling, which is strong on Re, and can change which is lowest."], "caution": "Some of these results are doubtful; see the notes after them.", "structure": {"cell": {"a": 5.514, "c": 8.014}, "sites": [["Sr", "4d", 0, 0.5, 0.25], ["Ni", "2a", 0, 0, 0], ["Re", "2b", 0, 0, 0.5], ["O", "4e", 0, 0, 0.2578], ["O", "8h", 0.2225, 0.2957, 0]], "relaxed_in": "r²SCAN+U (U = 2.4 eV on Ni)", "starting_structure": "a measured one from the Crystallography Open Database"}, "values": {"magnetic_order": "ferromagnetic", "kind_of_order_is_decided_in_this_method": false, "net_moment_μB_per_formula_unit": 3.0, "magnetisation_T": 0.29, "site_moments_μB": {"Ni": 1.73, "Re": 0.47, "O1": 0.07, "O2": 0.05}, "spin_polarisation_at_fermi_level_percent": 100, "whole_band_gap_of_the_insulating_spin_eV": 2.68, "with_spin_orbit": {"sizes_of_spin_moments_μB": {"Ni": 1.72, "Re": 0.45}, "net_spin_moment_μB_per_formula_unit": 2.94}, "without_it_on_the_same_k_points": {"sizes_of_spin_moments_μB": {"Ni": 1.73, "Re": 0.47}, "net_spin_moment_μB_per_formula_unit": 3.0}, "list_of_orders": [{"order": "parallel spins", "energy_meV_per_magnetic_atom": 0}, {"order": "spins opposed in half of the Ni–Re pairs at 3.90 Å, none at 4.01 Å and all of the Ni–Ni pairs at 5.51 Å", "energy_meV_per_magnetic_atom": 6.8}, {"order": "spins opposed in half of the Ni–Re pairs at 3.90 Å, none at 4.01 Å and half of the Ni–Ni pairs at 5.51 Å", "energy_meV_per_magnetic_atom": 13.5}, {"order": "Ni opposed to Re (spins opposed in all of the Ni–Re pairs at 3.90 Å, all at 4.01 Å and none of the Ni–Ni pairs at 5.51 Å)", "energy_meV_per_magnetic_atom": 20}]}, "ground_state": {"method": "r²SCAN+U", "program": "dft", "energy_above_hull_meV_per_atom": 8}, "notes_on_the_results": {"notes": ["By their coarse meshes of k-points, the list's energies can be several meV off.", "The lowest calculated mixture of competing phases rests on the fitted energy of Ni, with which that metal's compounds are usually off by 0.1 eV for each of its atoms, and seldom by over 0.3. Alloys and other metal-rich compounds of Ni are left out in r²SCAN+U, and one of them might lower the mixture.", "The magnetic order is undecided, since the lowest states are too close to rank with confidence. One of them has opposed spins and no net moment, and the values are for another. The pairs that O bridges at over 140° are Ni–O–Re at 3.90 Å (163°) and 4.01 Å (180°).", "This is the lowest state found from 13 collinear starts. The list's distances and energies, per Ni or Re atom, are from rougher runs with fewer k-points, on the structure relaxed from parallel spins. With the two compared states relaxed and with the full k-points, the best other state lies 0.6 meV per Ni or Re atom higher. The list leaves out further states, from +16.9 up.", "The Re ions lie on a symmetry axis and, by a rough count from the net moment, may have their d level partly filled. Uniform strains that split it led to no clearly lower state, but no run started from a Jahn–Teller distortion that alternates from ion to ion. So r²SCAN+U could have missed a gap that needs such a distortion, or an order of the orbitals or charges.", "The electrons with a U may settle in several states, and this is the lowest that a search found in this cell.", "It is a half-metal, with its gap in the minority spin.", "The crystal comes out as a metal with its U, which suits insulators: a U favours moments, and an order of charges or orbitals that would open a gap can be missed."]}}